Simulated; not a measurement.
{"formula": "Ag2ZnSiO4", "space_group": "Pc", "property": "band gap under pressure", "method": {"name": "r²SCAN, from cells of slightly less and more volume with the shape and atoms relaxed, at 0 K", "program": "dft", "known_error": "In our tests of r²SCAN on nine mostly stiff crystals without moments, the gap's dE/d ln V was on average 1.0 eV from the measured one and its dE/dP 7 meV per GPa, though a soft crystal's error per GPa can be many times that."}, "notes": ["The remaining notes are on the crystal's structure and ground state.", "r²SCAN puts Cu's and Ag's filled d levels too high, so such a compound's gap is typically 0.8 to 1.5 eV too narrow, and can close."], "caution": "Some of these results are doubtful; see the notes after them.", "values": {"gap_slope_with_pressure_meV_per_GPa": 7.2, "gap_slope_with_log_volume_eV": -0.78, "least_direct_gap_slope_with_log_volume_eV": -1.61, "hydrostatic_bulk_modulus_GPa": 109}, "structure": {"cell": {"a": 5.468, "b": 5.454, "c": 8.779, "beta": 127.53}, "sites": [["Ag", "2a", 0, 0.1992, 0], ["Ag", "2a", 0.2194, 0.2986, 0.7348], ["Zn", "2a", 0.4805, 0.1912, 0.4919], ["Si", "2a", 0.7337, 0.3117, 0.2436], ["O", "2a", 0.0643, 0.2892, 0.2812], ["O", "2a", 0.4735, 0.154, 0.0509], ["O", "2a", 0.6248, 0.4012, 0.7109], ["O", "2a", 0.7683, 0.2069, 0.4305]], "relaxed_in": "r²SCAN", "starting_structure": "a measured one from the Crystallography Open Database"}, "ground_state": {"method": "r²SCAN", "program": "dft", "energy_above_hull_meV_per_atom": 15, "band_gap_eV": 1.05, "magnetic_order": "none"}, "notes_on_the_results": {"notes": ["With 2% less and more volume (steps of 0.02 in ln V), and the shape and atoms relaxed, the pressure changes by +2.23 and −2.13 GPa, which is a bulk modulus of 109 GPa. Each 1% of volume changes a by 0.16%, b by 0.67% and c by 0.23%, and the angles too.", "The r²SCAN gap changes by +18 meV when squeezed and by −13 meV when stretched, so dE/d ln V is −0.78 eV and dE/dP is 7.2 meV per GPa.", "The least direct gap changes by +35 meV when squeezed and by −29 meV when stretched, so its dE/d ln V is −1.61 eV and its dE/dP is 14.8 meV per GPa.", "A slope of under 1 eV in the volume is within the method's error, so even its sign is unsure."]}, "run_times": {"this_property": ["r²SCAN relaxation in a fixed cell, 9 runs (16 atoms, 200 k-points): from 15 s (1 step) to 76 s (6 steps) on 16 vCPUs, summing to 8.1 min.", "r²SCAN single point with band energies, 3 runs (16 atoms, bands at 54 k-points): from 11 s (54 k-points) to 20 s (48 k-points) on 16 vCPUs, summing to 48 s.", "Together these used 2.4 vCPU-hours."]}}